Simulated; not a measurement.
{"formula": "GdY3O6", "space_group": "C2", "property": "electronic permittivity and Born charges", "method": {"name": "HSE06 perturbation theory, with the ions held, on the structure from r²SCAN, in its magnetic order", "program": "dft", "known_error": "In our tests of HSE06 on 15 magnetic insulators, beside four in which it gave no value or didn't finish, the electronic permittivity was typically 6% from the measured one, and no crystal's mean error was much over 10%, except in two compounds of Eu, whose values were 20 and 51% too high."}, "notes": ["The indices and the reflectance, at normal incidence, hold well below the gap and above the vibrations, and the polarisability is by Clausius and Mossotti's relation.", "Tensors have x along a and y in the plane of a and b, and a Born tensor is that of the atom at its site's listed position, with a row for each direction of the field. An element's sites are numbered in the structure's order.", "The structure's stability wasn't tested in HSE06.", "The remaining notes are on the crystal's structure and ground state.", "The gap in r²SCAN is typically 20 to 30% too narrow, by our tests.", "r²SCAN can choose the wrong magnetic order, or give one to a crystal that really has none."], "caution": "The crystal's structure or ground state is in some doubt; see the notes after the results.", "structure": {"cell": {"a": 15.073, "b": 10.658, "c": 10.653, "beta": 134.97}, "sites": [["Gd", "2a", 0, 0, 0], ["Gd", "2a", 0, 0.4985, 0], ["Gd", "4c", 0.0322, 0.7174, 0.7814], ["Y", "2b", 0, 0.4344, 0.5], ["Y", "2b", 0, 0.9358, 0.5], ["Y", "4c", 0.0329, 0.2174, 0.2837], ["Y", "4c", 0.2478, 0.2166, 0.7483], ["Y", "4c", 0.2498, 0.218, 0.2498], ["Y", "4c", 0.2496, 0.4673, 0.9665], ["Y", "4c", 0.2496, 0.9673, 0.5318], ["O", "4c", 0.1084, 0.0876, 0.5098], ["O", "4c", 0.1103, 0.3457, 0.2104], ["O", "4c", 0.1109, 0.5866, 0.707], ["O", "4c", 0.1127, 0.8467, 0.0149], ["O", "4c", 0.1189, 0.3163, 0.7594], ["O", "4c", 0.1211, 0.1202, 0.9787], ["O", "4c", 0.121, 0.8177, 0.4821], ["O", "4c", 0.1232, 0.6188, 0.264], ["O", "4c", 0.1518, 0.3579, 0.5221], ["O", "4c", 0.1528, 0.0782, 0.2837], ["O", "4c", 0.1523, 0.8598, 0.7815], ["O", "4c", 0.1534, 0.5764, 0.0231]], "relaxed_in": "r²SCAN", "starting_structure": "a guess, made by putting other elements into another crystal's structure, and relaxing or resizing it with learned potentials"}, "values": {"electronic_permittivity": 3.56, "refractive_index": 1.89, "principal_refractive_indices": [1.886, 1.886, 1.886], "birefringence": 0.0, "reflectance_below_the_gap": 0.094, "electronic_polarisability_Å3_per_formula_unit": 16.6, "electronic_permittivity_tensor": [[3.56, 0, 0], [0, 3.56, 0], [0, 0, 3.56]], "born_charges_e": [{"site": "Gd1", "mean": 3.68, "tensor": [[4.14, 0, 0.17], [0, 3.54, 0], [0.19, 0, 3.37]]}, {"site": "Gd2", "mean": 3.69, "tensor": [[3.39, 0, 0.17], [0, 3.55, 0], [0.12, 0, 4.12]]}, {"site": "Gd3", "mean": 3.68, "tensor": [[3.73, 0.29, -0.21], [0.26, 3.59, -0.24], [-0.2, -0.29, 3.73]]}, {"site": "Y1", "mean": 3.6, "tensor": [[3.3, 0, 0.17], [0, 3.47, 0], [0.16, 0, 4.04]]}, {"site": "Y2", "mean": 3.6, "tensor": [[4.02, 0, 0.1], [0, 3.48, 0], [0.15, 0, 3.32]]}, {"site": "Y3", "mean": 3.6, "tensor": [[3.64, -0.26, -0.19], [-0.22, 3.52, 0.23], [-0.21, 0.26, 3.63]]}, {"site": "Y4", "mean": 3.74, "tensor": [[3.3, -0.62, -0.01], [-0.61, 3.73, 0.05], [0.03, -0.03, 4.19]]}, {"site": "Y5", "mean": 3.74, "tensor": [[4.19, 0.03, 0.03], [-0.05, 3.73, 0.61], [-0.01, 0.62, 3.3]]}, {"site": "Y6", "mean": 3.61, "tensor": [[3.52, -0.27, 0.04], [-0.28, 3.83, -0.28], [0.04, -0.24, 3.47]]}, {"site": "Y7", "mean": 3.61, "tensor": [[3.47, -0.2, 0.03], [-0.24, 3.83, -0.24], [0.03, -0.22, 3.53]]}, {"site": "O1", "mean": -2.43, "tensor": [[-2.33, -0.34, 0.04], [-0.25, -2.67, 0.01], [0.02, -0.03, -2.28]]}, {"site": "O2", "mean": -2.45, "tensor": [[-2.26, 0.03, 0.01], [-0.01, -2.71, 0.31], [0.04, 0.38, -2.37]]}, {"site": "O3", "mean": -2.43, "tensor": [[-2.31, 0.01, 0.02], [0.04, -2.67, -0.24], [0.05, -0.34, -2.32]]}, {"site": "O4", "mean": -2.45, "tensor": [[-2.36, 0.38, 0.05], [0.3, -2.72, -0.04], [0.01, -0.01, -2.29]]}, {"site": "O5", "mean": -2.42, "tensor": [[-2.68, -0.16, -0.24], [-0.17, -2.32, -0.13], [-0.15, -0.08, -2.27]]}, {"site": "O6", "mean": -2.43, "tensor": [[-2.32, 0.04, -0.15], [0.1, -2.33, 0.17], [-0.24, 0.16, -2.64]]}, {"site": "O7", "mean": -2.45, "tensor": [[-2.26, -0.1, -0.15], [-0.15, -2.34, -0.2], [-0.25, -0.2, -2.75]]}, {"site": "O8", "mean": -2.46, "tensor": [[-2.72, 0.2, -0.25], [0.21, -2.34, 0.12], [-0.16, 0.07, -2.31]]}, {"site": "O9", "mean": -2.42, "tensor": [[-2.67, -0.13, 0.18], [-0.21, -2.28, 0.14], [0.15, 0.1, -2.3]]}, {"site": "O10", "mean": -2.44, "tensor": [[-2.28, -0.11, 0.14], [-0.15, -2.28, 0.18], [0.18, 0.1, -2.75]]}, {"site": "O11", "mean": -2.44, "tensor": [[-2.34, 0.04, 0.15], [0.09, -2.3, -0.22], [0.19, -0.13, -2.67]]}, {"site": "O12", "mean": -2.45, "tensor": [[-2.75, 0.1, 0.19], [0.19, -2.3, -0.09], [0.14, -0.05, -2.31]]}]}, "ground_state": {"method": "r²SCAN", "program": "dft", "energy_above_hull_meV_per_atom": 1, "magnetic_order": "ferrimagnetic", "kind_of_order_is_decided_in_this_method": false}, "notes_on_the_results": {"notes": ["The remaining notes are on the crystal's structure and ground state.", "The magnetic order is undecided, since the lowest states are too close to rank with confidence. Its opposed Gd moments are equal, as in an antiferromagnet, and it counts as ferrimagnetic only because no symmetry relates their sites."]}, "run_times": {"this_property": ["HSE06 single point (40 atoms, 4 k-points, spin-polarised): 73 s on 16 vCPUs (AMD EPYC).", "HSE06 DFPT permittivity and Born charges with their ground state (40 atoms, 4 k-points, spin-polarised): 29 min on 32 vCPUs (AMD EPYC).", "Together these used 16 vCPU-hours."]}}